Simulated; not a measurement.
{"formula": "V4O3F9", "space_group": "P1", "property": "relaxed structure and formation energy", "method": {"name": "r²SCAN+U (U = 1 eV on V)", "program": "dft", "known_error": "On oxides and halides with a U in our tests, it missed measured formation enthalpies by 0.03 eV per atom and volumes by 1% on average. Its competing phases and elements may have used any of our builds. Put on one zero, their energies agreed within 0.13 meV per atom in nine of ten, but about one magnetic run in fifty ended in another state."}, "notes": ["DFT took every step of the relaxation. No distortion of lower symmetry was looked for, except any that an order of spins or orbitals brings, so the crystal may be unstable against one.", "The hull is built from a list of measured and predicted phases of these elements, in the same method. Most of those were relaxed by a learned potential and then loosely by DFT, which in a few left the potential's cell as it was.", "The energies of the metals with a U, and of O₂, F₂ and Cl₂, each have a shift that is fitted to measured formation enthalpies.", "In our tests on fluorides of Cr and Co, the method favoured the metal's higher valence by about 0.2 eV per metal atom, which bears on the energy above the hull.", "A label such as V1 counts that element's sites, in the structure's order.", "The formation energy is relative to V's fitted energy, O₂'s fitted energy and F₂'s fitted energy.", "In our tests on five chlorides and bromides, the gap in r²SCAN with a U was up to 1.5 eV too narrow. We have tested no fluoride, whose gap may be several eV too narrow.", "r²SCAN+U can choose the wrong magnetic order, or give one to a crystal that really has none."], "caution": "Some of these results are doubtful; see the notes after them.", "structure": {"cell": {"a": 5.124, "b": 5.29, "c": 17.064, "alpha": 89.1, "beta": 81.83, "gamma": 61.17}, "sites": [["V", "1a", 0, 0, 0], ["V", "1a", 0.0147, 0.5127, 0.5066], ["V", "1a", 0.2263, 0.4231, 0.1251], ["V", "1a", 0.2473, 0.8662, 0.6316], ["V", "1a", 0.4726, 0.796, 0.2567], ["V", "1a", 0.506, 0.2391, 0.7625], ["V", "1a", 0.7571, 0.6554, 0.8822], ["V", "1a", 0.7851, 0.1598, 0.3807], ["O", "1a", 0.0506, 0.6969, 0.0711], ["O", "1a", 0.114, 0.977, 0.2952], ["O", "1a", 0.1143, 0.6843, 0.5909], ["O", "1a", 0.5434, 0.9726, 0.8187], ["O", "1a", 0.9114, 0.3444, 0.4236], ["O", "1a", 0.9371, 0.8458, 0.9256], ["F", "1a", 0.04, 0.2099, 0.5726], ["F", "1a", 0.0758, 0.4882, 0.7933], ["F", "1a", 0.0825, 0.1756, 0.0905], ["F", "1a", 0.4292, 0.1029, 0.6703], ["F", "1a", 0.4305, 0.2865, 0.4641], ["F", "1a", 0.4376, 0.8015, 0.971], ["F", "1a", 0.4382, 0.5969, 0.1685], ["F", "1a", 0.4778, 0.0837, 0.1876], ["F", "1a", 0.4803, 0.5773, 0.6996], ["F", "1a", 0.543, 0.4531, 0.3153], ["F", "1a", 0.584, 0.23, 0.0436], ["F", "1a", 0.5796, 0.4412, 0.8452], ["F", "1a", 0.597, 0.7368, 0.5487], ["F", "1a", 0.6122, 0.9299, 0.3369], ["F", "1a", 0.9237, 0.5541, 0.2169], ["F", "1a", 0.9345, 0.0623, 0.7208], ["F", "1a", 0.986, 0.8178, 0.441], ["F", "1a", 0.9938, 0.321, 0.9444]], "relaxed_in": "r²SCAN+U (U = 1 eV on V)", "before_relaxation": {"source": "a calculated one from the Materials Project", "space_group": "P1", "cell": {"a": 5.096, "b": 5.278, "c": 16.976, "alpha": 89.05, "beta": 81.93, "gamma": 61.29}, "sites": [["V", "1a", 0, 0, 0], ["V", "1a", 0.0189, 0.5128, 0.5043], ["V", "1a", 0.2301, 0.4223, 0.124], ["V", "1a", 0.2512, 0.8667, 0.6298], ["V", "1a", 0.4791, 0.7961, 0.2549], ["V", "1a", 0.509, 0.2408, 0.7605], ["V", "1a", 0.7604, 0.6605, 0.8805], ["V", "1a", 0.791, 0.1601, 0.3781], ["O", "1a", 0.0482, 0.6999, 0.0688], ["O", "1a", 0.1131, 0.9834, 0.294], ["O", "1a", 0.1155, 0.6803, 0.5889], ["O", "1a", 0.5485, 0.9665, 0.8173], ["O", "1a", 0.9186, 0.3501, 0.4222], ["O", "1a", 0.9346, 0.8412, 0.9221], ["F", "1a", 0.0394, 0.2096, 0.5704], ["F", "1a", 0.0776, 0.4864, 0.7906], ["F", "1a", 0.0826, 0.1758, 0.0895], ["F", "1a", 0.4356, 0.1019, 0.6674], ["F", "1a", 0.4372, 0.2871, 0.464], ["F", "1a", 0.4384, 0.798, 0.9694], ["F", "1a", 0.4433, 0.6009, 0.1655], ["F", "1a", 0.4869, 0.0861, 0.1856], ["F", "1a", 0.4897, 0.5746, 0.6974], ["F", "1a", 0.5383, 0.4552, 0.3144], ["F", "1a", 0.5816, 0.2329, 0.0401], ["F", "1a", 0.5838, 0.4393, 0.8441], ["F", "1a", 0.599, 0.7371, 0.5456], ["F", "1a", 0.6153, 0.9289, 0.3373], ["F", "1a", 0.929, 0.5542, 0.2171], ["F", "1a", 0.9417, 0.0587, 0.7202], ["F", "1a", 0.9945, 0.821, 0.4405], ["F", "1a", 0.9957, 0.32, 0.9411]]}}, "values": {"formation_energy_eV_per_atom": -2.959, "energy_above_hull_meV_per_atom": 1, "band_gap_eV": 0.94, "gap_is_direct": false, "least_direct_gap_eV": 0.96, "density_g_per_cm3": 3.51, "volume_Å3_per_atom": 12.51, "magnetic_order": "ferromagnetic", "kind_of_order_is_decided_in_this_method": false, "net_moment_μB_per_formula_unit": 5.0, "dimensions_of_bonding": 3, "is_polar": true, "nearest_neighbours_Å": {"V–O": 1.63, "V–F": 1.9}, "neighbours": {"V1 and V8": "2 O (1 at 1.64 to 1.67 and 1 at 1.92 to 1.93 Å) and 4 F at 1.91 to 2.02 Å [VO₂F₄ octahedron, uneven bonds, angles 83 to 98°]", "V2": "4 F (1 at 1.90 and 3 at 1.91 Å) and 2 O at 1.95 and 1.96 Å [VF₄O₂ octahedron]", "V3, V4, V5 and V6": "1 O at 1.63 to 1.64 Å and 5 F at 1.91 to 2.05 Å [VOF₅ octahedron, uneven bonds, angles 81 to 101°]", "V7": "2 O at 1.88 and 1.92 Å and 4 F (3 at 1.92 and 1 at 1.99 Å) [VO₂F₄ octahedron, angles 87 to 94°]", "O1, O2, O3, O4, O5 and O6": "2 V (1 at 1.63 to 1.67 and 1 at 1.88 to 1.96 Å) (154 to 160° apart)", "F1, F2, F3, F4, F5, F6, F7, F8, F9, F10, F11, F12, F13, F14, F15, F16, F17 and F18": "2 V at 1.90 to 2.05 Å (143 to 158° apart)"}, "shortest_distances_of_other_pairs_Å": {"V–V": 3.45}, "lowest_mixture_of_other_formulas": [{"formula": "VOF2", "space_group": "Cc", "share_of_atoms": 0.5, "formation_energy_eV_per_atom": -2.88, "structure_is_from": "our own calculations"}, {"formula": "V2OF5", "space_group": "C2", "share_of_atoms": 0.5, "formation_energy_eV_per_atom": -3.04, "structure_is_from": "the Materials Project"}], "energy_above_that_mixture_meV_per_atom": 1}, "notes_on_the_results": {"notes": ["Through its 1 to 2 O and 4 to 5 F, each V shares corners with 6 V (V–O/F–V 143 to 160°).", "Started from a learned potential's guess instead, DFT ends with 1 of the 32 atoms over 0.15 Å from the places that are given, by up to 0.20 Å for O, and with other spins. That is 13 meV higher for all 32 atoms together, though on another k-mesh.", "Another structure of this formula, one from the Materials Project in space group C2, lies 5 meV per atom above the crystal, which counts as a tie, and has nearly the same volume.", "The magnetic order is undecided, since the lowest states are too close to rank with confidence.", "Occupations of the d shells' natural orbitals, out of 1 for each spin, with U = 1 eV on V: V1, majority 0.95, 0.41, 0.32, 0.25, 0.22 and minority 0.28, 0.21, 0.17 × 2, 0.09; V2, majority 0.92, 0.91, 0.23, 0.22, 0.14 and minority 0.21, 0.19, 0.10, 0.08 × 2; V3, majority 0.98, 0.36, 0.31, 0.29, 0.20 and minority 0.28, 0.19 × 2, 0.18, 0.08; V4, majority 0.98, 0.36, 0.34, 0.30, 0.19 and minority 0.28, 0.19, 0.18 × 2, 0.08. Other sites are left out.", "The electrons with a U may settle in several states, and this is the lowest that a search found in this cell.", "The band gap is indirect, from the zone-boundary point k = (0, 0.5, −0.5) to the zone-boundary point k = (0, 0, 0.5). Both edges of the gap belong to the majority spin. The least direct gap within one spin lies at the zone-boundary point k = (0, 0.5, −0.5). Here k is in the reciprocal axes of the conventional cell."]}, "run_times": {"relaxation_and_ground_state": ["The learned potential PET-OMat, first guess at the structure, which DFT may not use (32 atoms): 15 s on 4 vCPUs (AMD EPYC).", "r²SCAN+U single point, 133 runs: from 12 s (32 atoms, 16 k-points, spin-polarised, light settings) to 6.7 min (64 atoms, 64 k-points, spin-polarised) on 16 vCPUs (AMD EPYC), summing to 2.3 h.", "r²SCAN+U search for the lowest filling of the orbitals, 4 runs (32 atoms, 9 k-points, spin-polarised, light settings): 76 s to 9.3 min each on 4 vCPUs (AMD EPYC), summing to 15 min.", "r²SCAN+U relaxation, 17 runs (spin-polarised): from 66 s (32 atoms, 30 k-points, 7 steps) to 3.6 min (64 atoms, 18 k-points, 7 steps) on 16 vCPUs (AMD EPYC), summing to 32 min.", "r²SCAN+U single point with band energies, 2 runs (32 atoms, 112 k-points, spin-polarised): 1.9 min (bands at 30 k-points) and 2.5 min (bands at 165 k-points) on 16 vCPUs (AMD EPYC).", "Together these used 47 vCPU-hours."]}}